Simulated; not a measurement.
{"formula": "Ba3In2O5F2", "space_group": "I4/mmm", "property": "elastic stiffness", "method": {"name": "r²SCAN, from the stresses under strains of about 1% with the atoms relaxed, at 0 K", "program": "dft", "known_error": "In our tests of r²SCAN on semiconductors and insulators without moments, the bulk modulus was typically 6% from the measured one (167 crystals), and the shear modulus 4%, mostly too high (57)."}, "notes": ["The constants are the independent ones, in Voigt's notation, with x along a and y in the plane of a and b.", "The first three moduli are a polycrystal's, as Hill's means of Reuss's and Voigt's bounds, and they give the sound speeds and the Debye temperature. The hydrostatic bulk modulus is a single crystal's, in the limit of zero pressure. The minimum conductivity is Cahill's estimate of what vibrations alone would carry in the same solid fully disordered, at high temperature, and isn't the crystal's.", "An elastically stable crystal can still have unstable vibrations.", "The remaining notes are on the crystal's structure and ground state.", "The gap of an oxide of Zn, Cd, In or tetravalent Sn in r²SCAN is often half the real one."], "values": {"bulk_modulus_GPa": 97.5, "shear_modulus_GPa": 39.0, "young_modulus_GPa": 103, "poisson_ratio": 0.32, "elastically_stable": true, "elastic_constants_GPa": {"C11": 163, "C12": 88.4, "C13": 64.4, "C33": 130, "C44": 30.9, "C66": 60.3}, "density_g_per_cm3": 6.29, "hydrostatic_bulk_modulus_GPa": 96.0, "bulk_modulus_bounds_GPa": [96.0, 98.9], "shear_modulus_bounds_GPa": [37.7, 40.3], "universal_anisotropy_index": 0.37, "bulk_over_shear_modulus": 2.5, "young_moduli_along_x_y_z_GPa": [107, 107, 96.9], "linear_compressibilities_along_x_y_z_per_TPa": [2.69, 2.69, 5.03], "longitudinal_sound_speed_km_per_s": 4.88, "transverse_sound_speed_km_per_s": 2.49, "mean_sound_speed_km_per_s": 2.79, "debye_temperature_K": 325, "minimum_lattice_thermal_conductivity_W_per_m_K": 0.84}, "structure": {"cell": {"a": 4.2, "c": 22.729}, "sites": [["Ba", "2a", 0, 0, 0], ["Ba", "4e", 0, 0, 0.1765], ["In", "4e", 0, 0, 0.4082], ["O", "2b", 0, 0, 0.5], ["O", "8g", 0, 0.5, 0.1039], ["F", "4e", 0, 0, 0.296]], "relaxed_in": "r²SCAN", "starting_structure": "a calculated one from the Materials Project"}, "ground_state": {"method": "r²SCAN", "program": "dft", "energy_above_hull_meV_per_atom": 10, "magnetic_order": "none"}, "run_times": {"this_property": ["r²SCAN relaxation in a fixed cell for the elastic constants, 4 runs (12 atoms, 100 k-points): from 10 s (5 steps) to 13 s (6 steps) on 16 vCPUs (AMD EPYC), summing to 45 s.", "r²SCAN relaxation in a fixed cell for the elastic constants (12 atoms, 100 k-points, 1 step): 10 s on 4 vCPUs (AMD EPYC).", "Together these used 13 vCPU-minutes."]}}